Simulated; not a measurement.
{"formula": "In6TeO12", "space_group": "R-3", "property": "point defect", "of": {"defect": "Mg on In's site"}, "method": {"name": "HSE06 supercell at one k-point, with the atoms held where r²SCAN left them after a search in PBEsol, and corrected for its size", "program": "VASP 6.6.1, with our DFT code for the band gap and the permittivities, and pydefect 0.10.1 for the correction", "known_error": "Only two deep acceptors' levels were checked, which were 0.06 and 0.13 eV deeper than measured; it binds localised holes less deeply than our study in r²SCAN, by up to 2 eV in the widest gaps."}, "notes": ["Charges from +3 to −1 were calculated, in a supercell of 76 atoms whose images lie 9.5 Å apart. There, at one mean-value k-point, away from Γ, VASP relaxed 15 defect structures with PBEsol, and then, with r²SCAN, the best at each charge that the defect held. A relaxation stops, often at its first step in the second functional, once it is predicted to gain under 4 meV more in the first or 8 meV in the second, and that gain is counted. One that runs out of steps may have up to 50 meV left. The size correction (after Kumagai and Oba) uses a static permittivity of 14.0 to 15.0 by axis.", "VASP then ran HSE06 on four of the defect's structures and on the perfect cell, with the atoms held. Those are the states that were stable in r²SCAN or might become so, and the hybrid hasn't tested any other charge. The valence-band top is the perfect cell's highest level, moved by r²SCAN's step from its k-point to the true top, and the gap of 2.9 eV is HSE06's by our DFT code. These values leave out spin–orbit coupling, which hardly changes the ground state's gap.", "This Mg has no valence electron left to give once the defect's charge is −1, so at +1 the further holes are on the host's atoms. Only the nearest neighbours are listed, so longer bonds may be left out.", "The remaining notes are on the crystal's structure and ground state.", "The gap of an oxide of Zn, Cd, In or tetravalent Sn in r²SCAN is often half the real one."], "caution": "Some of these results are doubtful; see the notes after them.", "values": {"host_band_gap_eV": 2.87, "stable_charges": [2, 1, -1], "transition_levels": [{"charges": "+2/+1", "above_valence_band_eV": 0.73, "below_conduction_band_eV": 2.14}, {"charges": "+1/-1", "above_valence_band_eV": 1.01, "below_conduction_band_eV": 1.86}]}, "structure": {"cell": {"a": 9.479, "c": 9.016}, "sites": [["In", "18f", 0.0361, 0.2507, 0.6447], ["Te", "3a", 0, 0, 0], ["O", "18f", 0.0221, 0.2207, 0.3962], ["O", "18f", 0.0272, 0.1839, 0.8842]], "relaxed_in": "r²SCAN", "starting_structure": "a calculated one from the Materials Project"}, "ground_state": {"method": "r²SCAN", "program": "our DFT code", "energy_above_hull_meV_per_atom": 4, "magnetic_order": "none"}, "notes_on_the_results": {"notes": ["As the Fermi level rises through the gap, the defect's charge goes from +2 to +1, then −1. (+2/+1) lies 0.73 eV above the valence-band top and 2.14 eV below the conduction-band bottom. (+1/−1) lies 1.01 eV above the valence-band top and 1.86 eV below the conduction-band bottom. It takes more than one electron at once (negative U), and there the charge 0 lies 0.25 eV higher.", "Counting from the valence-band top, the study from r²SCAN's energies, in the same gap, has (+2/+1) at 0.77 eV; (+1/0) at 0.91 eV; (0/−1) at 1.01 eV. That study's energy at a charge of 0 isn't plain r²SCAN's, whose self-interaction tends to spread a carrier. The trapped hole's energy is taken from its orbital, as calculated in the same structure without that carrier.", "At a charge of −1, it has 6 O at 2.01 to 2.37 Å, where In had 6 O at 2.08 to 2.30 Å. At a charge of +1, it has 5 O at 1.95 to 2.38 Å, where In had 6 O at 2.08 to 2.30 Å (of which 1 O is now 2.53 Å away), and lies 0.3 Å off the site, and one O atom has moved 1.0 Å off its site, and two O have formed a bond of 1.54 Å. At a charge of +2, with one unpaired electron and 88% of the atoms' spin on two O, it has 5 O at 1.93 to 2.31 Å, where In had 6 O at 2.08 to 2.30 Å (of which 1 O is now 2.73 Å away), and lies 0.4 Å off the site, and one O atom has moved 1.2 Å off its site, and two O have formed a bond of 1.36 Å.", "At a charge of +2, HSE06 leaves a force of 1.3 eV/Å, net of any in the perfect cell, on an atom, so that state might gain up to some tenths of an eV by relaxing. With self-interaction taken out, the study in r²SCAN traps a hole 1.01 eV from the valence-band top, at a charge of 0. Methods can differ by half an eV or more on such a carrier, even on one structure.", "HSE06 often makes so wide a gap too narrow, by a few tenths of an eV or, in the widest, by over 2 eV, so levels may lie further from one edge or both than is given, and one just inside the true gap may be missed."]}, "run_times": {"this_property": ["Our DFT code, HSE06 single point with band energies (19 atoms, 54 k-points, bands at 2 k-points): 71 s on 16 vCPUs (AMD EPYC).", "Our DFT code, r²SCAN single point with band energies (19 atoms, 100 k-points, bands at 4 k-points): 13 s on 4 vCPUs (AMD EPYC).", "Our DFT code, r²SCAN DFPT Γ-point phonons, permittivity and Born charges with their ground state (19 atoms, 81 k-points, further k-points of its own for the field's response): 58 s on 16 vCPUs (AMD EPYC).", "pydefect, finite-size charge corrections, 28 runs: 2 to 5 s each on 4 vCPUs (AMD EPYC), summing to 79 s.", "Its runs, timed or not, include those on the perfect crystal, and the semilocal search for the defect's structures."]}}